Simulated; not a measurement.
{"formula": "PuPd2Au4", "space_group": "I4/mmm", "property": "magnetic ground state among collinear orders", "method": {"name": "r²SCAN", "program": "dft", "known_error": "On compounds of Ce, Yb and the actinides in our tests, it told rightly whether a magnet has a net moment or is an antiferromagnet in 29 of 41, and gave moments to 30 of 43 that have no magnetic order."}, "notes": ["The moments are spins alone, and a site's is that within a sphere whose radius is about 0.4 of its atom's shortest bond.", "The values with spin–orbit coupling rest on a further run, with no atom moved and the spins started along c. All the others leave it out. A small change in an actinide's spin doesn't show that the coupling matters little.", "A partly filled 5f shell has several states in r²SCAN, and a calculation can end in one that is up to 0.1 eV per atom above the lowest, with another gap and another ranking of the magnetic orders. In our tests, r²SCAN's volumes for metals with moments on plutonium ran from 6% too small to 10% too large.", "The moments on plutonium are the spins alone, without the orbital moment, which opposes the spin and is usually as large or larger. The real moments on plutonium, and their order, may be quite different, and in many such metals they vanish. With five 5f electrons plutonium's real moment is about 1 μB at most, and with six it is zero, so a larger spin here doesn't mean a larger real moment.", "The fillings of the 5f orbitals in these states weren't compared, so some of the difference between them may not be a coupling of the spins.", "DFT can miss strong correlation in the 5f bands of plutonium, so the real states at the Fermi level may be quite different.", "r²SCAN can give a metal moments that are too large, or that the real one lacks, and can choose the wrong order."], "caution": "Some of these results are doubtful; see the notes after them.", "structure": {"cell": {"a": 6.985, "c": 5.394}, "sites": [["Pu", "2a", 0, 0, 0], ["Pd", "4d", 0, 0.5, 0.25], ["Au", "8h", 0.3022, 0.3022, 0]], "relaxed_in": "r²SCAN", "starting_structure": "a calculated one from the Alexandria database"}, "values": {"magnetic_order": "antiferromagnetic", "kind_of_order_is_decided_in_this_method": true, "net_moment_μB_per_formula_unit": 0.0, "site_moments_μB": {"Pu": [4.98, -4.98]}, "with_spin_orbit": {"sizes_of_spin_moments_μB": {"Pu": 4.79}}, "without_it_on_the_same_k_points": {"sizes_of_spin_moments_μB": {"Pu": 4.98}}, "list_of_orders": [{"order": "the ground state's order (spins opposed in all of the Pu–Pu pairs at 5.40 Å, half at 5.63 Å and none at 6.99 Å)", "energy_meV_per_magnetic_atom": -85}, {"order": "spins opposed in all of the Pu–Pu pairs at 5.40 Å, half at 5.63 Å and all at 6.99 Å", "energy_meV_per_magnetic_atom": -78}, {"order": "spins opposed in none of the Pu–Pu pairs at 5.40 Å, all at 5.63 Å and none at 6.99 Å", "energy_meV_per_magnetic_atom": -75}, {"order": "spins opposed in none of the Pu–Pu pairs at 5.40 Å, half at 5.63 Å and all at 6.99 Å", "energy_meV_per_magnetic_atom": -70}, {"order": "parallel spins", "energy_meV_per_magnetic_atom": 0}]}, "ground_state": {"method": "r²SCAN", "program": "dft", "energy_above_hull_meV_per_atom": 0}, "notes_on_the_results": {"notes": ["By their coarse meshes of k-points, the list's energies can be several meV off.", "Spins are opposed in all of the Pu–Pu pairs at 5.39 Å and in half at 5.63 Å. The spins form (001) layers 2.7 Å apart, two up and two down.", "This is the lowest state found from six collinear starts. The list's distances and energies, per Pu, are from rougher runs with fewer k-points, on the structure relaxed from parallel spins. With the two compared states relaxed and with the full k-points, this state lies 60 meV per Pu below parallel spins. The list leaves out further states, from −66 up."]}}